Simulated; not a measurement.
{"material": "amorphous SiO₂/largely crystalline HfO₂ with an oxide layer of 75% Al and 25% Ge", "family": "dipole layers between amorphous silica and largely crystalline hafnia", "design": {"dopant": "Ge", "codopant": "Al", "share": 75}, "added_cations_1e14_per_cm2": {"Al": 5.44, "Ge": 1.81}, "method": "Learned potentials made this structure. NEP89 quenched the two films, and PET-MAD relaxed them, and then, with every mass set to 25 u, melted the middle of the stack at 5000 K, held it at 3200 K for 4.5 ps, cooled it to 1400 K in 9 ps and then to 100 K, and relaxed it. r²SCAN at 500 eV (PAW, Γ point, dipole correction) then relaxed it for up to 12 steps, towards 0.12 eV/Å. Atoms tagged 0 stayed where the potentials put them, and those tagged 2 moved as one body. The undoped stacks' and crystalline oxides' values were calculated beforehand in the DFT code, with the same PAW files. A threshold shift is the vacuum step of a blank, which is the same stack with a layer of HfO₂, less this stack's.", "check_against_measurements": "This method missed its check: for six elements, differences between mean shifts were 0.32 V off, where 0.25 was allowed and predicting no change gives 0.44. That supports a large change's direction, and not its size. The other quantities are unchecked. Measured with Al alone, in other stacks: +40 mV for each 10¹⁴/cm² (Suarez-Segovia et al., IEEE Electron Device Letters), and +0.12 V for 0.56 nm of its oxide (Zheng et al., IEEE Transactions on Electron Devices, 2022). No measured shift was compared for Ge.", "limits": "There is no silicon channel, gate metal or fixed charge, and the layer was put at the interface by hand. The potentials have no explicit long-range electrostatics. PET-MAD's energies favour large dipoles more than r²SCAN's do, so it probably exaggerates differences between layers. The slab's free faces can set its gap. The melt's height is fixed by an assumed volume for each oxide, which the added thickness mostly repeats.", "note": "This is one small glass. Its step scatters from glass to glass by 0.6 to 1.2 V, depending on the layer, so only the mean of many is a prediction. A state's shares are as the DFT code divides it among the atoms, and another division would give other shares.", "zero_of_the_shifts": "The blank only adds HfO₂ to HfO₂, which should shift nothing, yet its vacuum step lies 0.26 ± 0.05 V from that of the stack with no layer, for an unknown cause. So the zero of these shifts is unsure by about that much, and those from the blank were mostly more negative than the measured ones.", "threshold_shift_of_all_cells_V": {"mean": 0.224, "standard_error": 0.083, "cells": 125, "mean_from_the_stack_with_no_layer": 0.476}, "r2SCAN": {"vacuum_step_hafnia_less_silica_eV": -1.435, "slab_gap_eV": 4.202, "highest_filled_state_shares": {"O": 0.95, "Si": 0.0, "Hf": 0.05, "Al": 0.0, "Ge": 0.0}, "lowest_empty_state_shares": {"O": 0.56, "Si": 0.01, "Hf": 0.15, "Al": 0.04, "Ge": 0.25}, "threshold_shift_V": 0.888, "largest_force_left_eV_per_angstrom": 0.043, "dopants": {"Al": {"effective_coordination_number": 4.26, "oxygen_bond_angstrom": 1.802, "share_of_its_oxygens_on_Si": 0.21, "share_of_its_oxygens_on_Hf": 0.75}, "Ge": {"effective_coordination_number": 3.97, "oxygen_bond_angstrom": 1.758, "share_of_its_oxygens_on_Si": 0.12, "share_of_its_oxygens_on_Hf": 0.5}}, "Si_O_Si_bridges": 44, "oxygens_on_one_Si": 8, "O_O_bonds": 0}, "structure_from_the_learned_potentials": {"cell_angstrom": [10.5, 10.5, 29.0], "elements": "O O Si Si O O O O O Si O O O Si Si Si O O Si O Si O O Si O Si O Si O O O O O O O Si Si O Si O Si Si Si O O O Si Si O Si O O O O Si O O Si O O O O O O Si O O O O O Si O Hf O O O O Hf Hf Hf O O O O O Hf O Hf O Hf O O O O Hf Hf O O Hf O O O Hf Hf Hf O O O O Hf O O Hf O O Hf Hf O O O O O O O O Hf O Hf O O O O Hf O O O Hf Hf O Hf O O Hf O O Al O O O Al O Al O O Ge Al Al Ge O O O O Al O O", "tags": "010111000101001111101011001110110110000000100001010000011011101101010011221212221111212121112222121211121222112221121122122111121112122122211212111111111111111111111", "positions_angstrom": [[4.548, 9.423, 6.511], [9.845, 3.625, 9.5], [1.286, 8.733, 9.121], [2.436, 1.91, 9.509], [6.159, 1.872, 14.689], [3.26, 0.937, 10.559], [8.358, 1.677, 8.682], [8.595, 7.397, 7.975], [8.01, 4.345, 7.787], [4.496, 6.06, 10.494], [7.079, 8.586, 6.022], [10.236, 2.224, 13.716], [4.397, 6.359, 8.898], [4.321, 5.8, 7.402], [4.669, 8.591, 12.355], [1.652, 9.299, 12.149], [8.976, 8.456, 10.647], [8.257, 4.075, 11.513], [9.52, 4.649, 10.685], [0.946, 1.65, 8.664], [9.358, 7.359, 9.44], [2.76, 8.645, 8.433], [5.992, 1.271, 10.011], [5.353, 2.82, 13.661], [8.089, 6.135, 5.796], [7.242, 4.876, 6.442], [5.164, 10.0, 11.73], [4.816, 0.954, 11.119], [3.064, 8.726, 12.649], [6.336, 0.711, 5.54], [4.836, 7.457, 11.221], [3.055, 5.541, 11.049], [6.229, 2.314, 7.579], [5.55, 8.228, 13.679], [2.217, 3.777, 12.856], [0.662, 1.818, 7.053], [0.393, 9.435, 6.446], [3.767, 2.085, 8.514], [6.037, 2.273, 5.982], [2.039, 2.406, 6.477], [8.977, 3.139, 8.251], [6.831, 1.205, 8.58], [10.374, 0.649, 13.458], [0.237, 0.528, 6.147], [6.647, 10.227, 7.959], [4.456, 2.57, 5.841], [3.451, 2.866, 7.096], [9.366, 8.809, 12.202], [1.895, 8.942, 6.004], [1.954, 4.395, 11.42], [9.952, 2.892, 6.968], [6.951, 3.549, 5.47], [3.434, 4.455, 7.378], [9.718, 8.455, 5.853], [8.378, 7.651, 6.388], [4.775, 1.998, 12.392], [2.097, 3.266, 10.278], [3.227, 8.516, 6.859], [9.346, 10.444, 12.407], [0.419, 4.955, 11.428], [1.358, 0.2, 12.945], [3.613, 6.975, 6.532], [6.346, 3.919, 13.103], [5.709, 5.005, 10.798], [6.135, 9.835, 6.461], [8.884, 5.983, 10.064], [0.512, 7.299, 9.297], [0.4, 8.313, 12.523], [0.296, 9.447, 8.059], [5.799, 5.492, 6.836], [6.896, 4.877, 11.929], [1.487, 9.476, 10.533], [1.399, 0.072, 22.0], [5.234, 8.826, 21.521], [1.065, 7.086, 19.915], [0.03, 0.076, 23.473], [9.109, 7.034, 19.398], [9.236, 1.822, 23.101], [1.398, 7.072, 21.999], [9.236, 8.82, 23.103], [7.27, 8.051, 15.654], [1.674, 3.035, 15.772], [7.523, 0.184, 16.644], [10.073, 4.72, 15.201], [5.279, 7.075, 23.479], [7.517, 7.132, 18.16], [8.091, 0.072, 23.529], [4.725, 5.174, 19.395], [2.511, 1.822, 21.717], [10.408, 5.462, 19.397], [3.692, 3.411, 19.607], [5.736, 2.155, 17.564], [0.031, 7.075, 23.474], [8.09, 3.573, 23.528], [3.983, 8.821, 23.104], [6.647, 7.072, 22.005], [6.028, 5.352, 17.753], [10.483, 5.328, 21.516], [10.243, 2.502, 15.693], [7.759, 1.822, 21.717], [6.35, 0.064, 19.668], [8.509, 5.462, 17.409], [7.494, 3.592, 18.247], [1.398, 3.572, 22.0], [4.921, 8.592, 19.499], [8.09, 7.071, 23.53], [5.279, 0.074, 23.478], [7.759, 5.323, 21.716], [2.988, 1.555, 18.026], [4.742, 1.668, 19.335], [7.761, 8.822, 21.717], [5.279, 3.574, 23.479], [3.983, 5.322, 23.105], [10.342, 7.392, 15.83], [1.068, 3.569, 19.798], [3.984, 1.821, 23.106], [9.143, 8.91, 15.716], [6.465, 7.05, 19.873], [10.484, 8.826, 21.517], [5.233, 5.327, 21.522], [3.868, 6.961, 19.426], [0.03, 3.574, 23.472], [2.838, 3.573, 23.528], [3.782, 10.244, 19.39], [2.413, 5.557, 15.254], [9.974, 1.848, 19.502], [6.247, 3.573, 19.824], [6.648, 0.071, 22.006], [9.164, 10.414, 19.641], [8.171, 1.772, 18.537], [0.3, 2.095, 17.67], [2.838, 0.072, 23.528], [4.639, 5.403, 16.045], [10.483, 1.827, 21.515], [2.512, 8.822, 21.713], [1.11, 0.293, 19.914], [9.235, 5.322, 23.102], [6.647, 3.573, 22.005], [5.232, 1.828, 21.522], [2.116, 3.382, 18.038], [9.047, 3.858, 19.487], [2.838, 7.072, 23.527], [10.418, 8.791, 19.324], [2.511, 5.322, 21.715], [6.928, 5.639, 15.068], [2.22, 0.04, 18.563], [6.011, 8.529, 17.819], [8.541, 8.331, 13.55], [4.294, 3.709, 14.633], [2.501, 3.958, 14.505], [4.889, 10.246, 15.978], [0.813, 5.91, 15.982], [4.524, 7.262, 15.993], [3.586, 4.747, 17.566], [8.378, 4.917, 15.703], [7.777, 0.01, 18.483], [7.068, 7.285, 13.919], [6.041, 1.018, 16.191], [1.217, 9.278, 17.904], [10.06, 0.168, 15.053], [8.763, 8.85, 17.763], [0.862, 5.159, 17.623], [5.572, 8.639, 16.031], [7.249, 6.313, 12.5], [8.271, 3.198, 16.193]]}, "structure_after_r2SCAN": {"cell_angstrom": [10.5, 10.5, 29.0], "elements": "O O Si Si O O O O O Si O O O Si Si Si O O Si O Si O O Si O Si O Si O O O O O O O Si Si O Si O Si Si Si O O O Si Si O Si O O O O Si O O Si O O O O O O Si O O O O O Si O Hf O O O O Hf Hf Hf O O O O O Hf O Hf O Hf O O O O Hf Hf O O Hf O O O Hf Hf Hf O O O O Hf O O Hf O O Hf Hf O O O O O O O O Hf O Hf O O O O Hf O O O Hf Hf O Hf O O Hf O O Al O O O Al O Al O O Ge Al Al Ge O O O O Al O O", "tags": "010111000101001111101011001110110110000000100001010000011011101101010011221212221111212121112222121211121222112221121122122111121112122122211212111111111111111111111", "positions_angstrom": [[4.548, 9.423, 6.511], [9.856, 3.603, 9.498], [1.286, 8.733, 9.121], [2.419, 1.922, 9.471], [6.041, 1.81, 14.46], [3.182, 0.903, 10.499], [8.358, 1.677, 8.682], [8.595, 7.397, 7.975], [8.01, 4.345, 7.787], [4.503, 6.046, 10.478], [7.079, 8.586, 6.022], [10.121, 2.214, 13.477], [4.397, 6.359, 8.898], [4.321, 5.8, 7.402], [4.589, 8.587, 12.318], [1.585, 9.249, 12.144], [8.918, 8.424, 10.581], [8.273, 4.06, 11.508], [9.533, 4.637, 10.671], [0.946, 1.65, 8.664], [9.359, 7.332, 9.417], [2.76, 8.645, 8.433], [5.962, 1.243, 9.984], [5.246, 2.82, 13.498], [8.089, 6.135, 5.796], [7.242, 4.876, 6.442], [5.065, 9.998, 11.702], [4.744, 0.934, 11.035], [2.993, 8.66, 12.64], [6.336, 0.711, 5.54], [4.829, 7.439, 11.221], [3.088, 5.524, 11.09], [6.229, 2.314, 7.579], [5.489, 8.237, 13.646], [2.146, 3.588, 12.692], [0.662, 1.818, 7.053], [0.393, 9.435, 6.446], [3.767, 2.085, 8.514], [6.037, 2.273, 5.982], [2.039, 2.406, 6.477], [8.977, 3.139, 8.251], [6.831, 1.205, 8.58], [10.282, 0.638, 13.297], [0.237, 0.528, 6.147], [6.647, 10.227, 7.959], [4.456, 2.57, 5.841], [3.451, 2.866, 7.096], [9.297, 8.79, 12.12], [1.895, 8.942, 6.004], [1.952, 4.379, 11.336], [9.952, 2.892, 6.968], [6.951, 3.549, 5.47], [3.434, 4.455, 7.378], [9.718, 8.455, 5.853], [8.378, 7.651, 6.388], [4.667, 2.045, 12.221], [2.116, 3.341, 10.125], [3.227, 8.516, 6.859], [9.297, 10.425, 12.226], [0.438, 4.988, 11.379], [1.29, 0.153, 12.92], [3.613, 6.975, 6.532], [6.269, 3.916, 12.993], [5.733, 4.996, 10.696], [6.135, 9.835, 6.461], [8.888, 5.951, 10.028], [0.512, 7.299, 9.297], [0.315, 8.276, 12.492], [0.296, 9.447, 8.059], [5.799, 5.492, 6.836], [6.892, 4.86, 11.846], [1.46, 9.454, 10.536], [1.042, -0.027, 21.684], [4.877, 8.727, 21.204], [0.719, 7.0, 19.584], [-0.326, -0.023, 23.156], [8.758, 6.957, 19.143], [8.879, 1.723, 22.784], [1.041, 6.973, 21.682], [8.879, 8.721, 22.786], [7.155, 7.947, 15.541], [1.462, 2.967, 15.568], [7.28, 0.09, 16.387], [9.85, 4.67, 14.942], [4.922, 6.976, 23.162], [7.21, 7.065, 17.85], [7.734, -0.027, 23.212], [4.429, 5.09, 19.098], [2.154, 1.723, 21.4], [10.049, 5.381, 19.069], [3.38, 3.318, 19.324], [5.431, 2.058, 17.283], [-0.326, 6.976, 23.157], [7.734, 3.474, 23.211], [3.626, 8.722, 22.788], [6.29, 6.973, 21.689], [5.777, 5.266, 17.467], [10.127, 5.229, 21.199], [10.018, 2.449, 15.457], [7.402, 1.723, 21.4], [6.005, -0.011, 19.38], [8.295, 5.388, 17.194], [7.195, 3.495, 17.98], [1.042, 3.473, 21.683], [4.583, 8.483, 19.166], [7.733, 6.972, 23.213], [4.922, -0.025, 23.161], [7.403, 5.224, 21.399], [2.673, 1.474, 17.726], [4.396, 1.552, 19.026], [7.404, 8.722, 21.4], [4.922, 3.475, 23.163], [3.626, 5.222, 22.789], [10.141, 7.316, 15.634], [0.736, 3.485, 19.508], [3.627, 1.722, 22.789], [9.028, 8.894, 15.58], [6.112, 6.947, 19.556], [10.127, 8.727, 21.2], [4.876, 5.228, 21.205], [3.533, 6.859, 19.088], [-0.326, 3.474, 23.155], [2.481, 3.474, 23.211], [3.423, 10.107, 19.01], [2.201, 5.475, 14.985], [9.65, 1.761, 19.207], [5.925, 3.484, 19.525], [6.291, -0.028, 21.689], [8.822, 10.342, 19.413], [7.856, 1.678, 18.249], [0.019, 2.001, 17.402], [2.482, -0.027, 23.211], [4.413, 5.361, 15.808], [10.127, 1.728, 21.198], [2.155, 8.723, 21.396], [0.795, 0.174, 19.595], [8.878, 5.223, 22.785], [6.29, 3.474, 21.689], [4.875, 1.728, 21.205], [1.841, 3.322, 17.783], [8.726, 3.75, 19.222], [2.481, 6.973, 23.21], [10.074, 8.716, 19.038], [2.154, 5.223, 21.398], [6.738, 5.61, 14.881], [1.859, -0.036, 18.196], [5.726, 8.487, 17.523], [8.43, 8.367, 13.455], [4.159, 3.655, 14.464], [2.345, 3.846, 14.333], [4.662, 10.177, 15.646], [0.604, 5.832, 15.712], [4.301, 7.21, 15.745], [3.329, 4.669, 17.296], [8.178, 4.857, 15.486], [7.46, -0.08, 18.23], [7.008, 7.246, 13.817], [5.811, 0.929, 15.928], [0.757, 9.284, 17.506], [9.887, 0.193, 14.878], [8.47, 8.79, 17.567], [0.598, 5.064, 17.342], [5.375, 8.576, 15.676], [7.239, 6.308, 12.395], [8.04, 3.141, 15.94]]}, "run_times": ["melt and quench of 2 cells with the learned potential PET-MAD, 64 runs (165 atoms): 2,256 to 6,742 s each on 4 vCPUs (AMD EPYC, Intel Xeon).", "r²SCAN relaxation, 128 runs (165 atoms): 96 to 715 s each on 16 vCPUs (AMD EPYC, Intel Xeon).", "HSE06 single point, 4 runs (165 atoms): 383 to 537 s each on 16 vCPUs (AMD EPYC)."]}